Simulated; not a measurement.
{"formula": "Sr2Ga2Sn3", "space_group": "Cmcm", "property": "electric field gradients and quadrupole couplings", "method": {"name": "r²SCAN", "program": "dft", "known_error": "In our tests on 74 crystals, 83 quadrupole couplings of various elements lay typically 10% from the measured ones, and within 25% four times in five, though small ones can be far off."}, "notes": ["The gradients are for atoms at rest. Vzz is the tensor's principal value of largest size. A coupling is the size of eQVzz/h, for the isotope's tabulated quadrupole moment Q (Stone, IAEA, INDC(NDS)-0833, 2021). A site's number counts its element's sites in the structure's order.", "Spin–orbit coupling is left out, which can move the gradients at and beside Sn. In our tests it moved some heavy elements' by next to nothing, and Bi's in Bi₂Se₃ by over half."], "caution": "Some of these results are doubtful; see the notes after them.", "structure": {"cell": {"a": 4.999, "b": 21.186, "c": 7.557}, "sites": [["Sr", "4c", 0, 0.0445, 0.25], ["Sr", "4c", 0, 0.8394, 0.25], ["Ga", "8f", 0, 0.3054, 0.5518], ["Sn", "4c", 0, 0.2152, 0.25], ["Sn", "8f", 0, 0.433, 0.0603]], "relaxed_in": "r²SCAN", "starting_structure": "a calculated one from the Alexandria database"}, "values": {"sites": {"Sr1": {"Vzz_1e21_V_per_m2": -2.71, "asymmetry": 0.63, "isotope": "87Sr", "quadrupole_coupling_size_MHz": 20.0, "highest_NQR_line_MHz": 3.22}, "Sr2": {"Vzz_1e21_V_per_m2": 1.59, "asymmetry": 0.44, "isotope": "87Sr", "quadrupole_coupling_size_MHz": 11.7, "highest_NQR_line_MHz": 1.92}, "Ga": {"Vzz_1e21_V_per_m2": -3.26, "asymmetry": 0.51, "Vzz_axis": "at 33° to its shortest bond (to Sn)", "isotope": "69Ga", "quadrupole_coupling_size_MHz": 13.5, "highest_NQR_line_MHz": 7.03}, "Sn1": {"Vzz_1e21_V_per_m2": -9.98, "asymmetry": 0.73}, "Sn2": {"Vzz_1e21_V_per_m2": -15.7, "asymmetry": 0.58}}}, "ground_state": {"method": "r²SCAN", "program": "dft", "energy_above_hull_meV_per_atom": 116, "magnetic_order": "none"}, "notes_on_the_results": {"notes": ["By Löwdin's projections, Ga's p orbital along the axis of Vzz holds 0.69 electrons, and the two across it 0.61 each on average. These counts move charge from anions to cations, so they compare only between sites with like neighbours, and to about 0.03 electron. In our tests an imbalance of under 0.2 electron followed the gradient poorly.", "At Sr1, Sr2, Sn1 and Sn2, a coarser mesh of k-points may change the gradient by up to a quarter, or by 0.04 × 10²¹ V/m² where it is small.", "The remaining notes are on the crystal's structure and ground state.", "Another structure of this formula, one from Alexandria in space group C2/m, lies 60 meV per atom below the crystal."]}, "run_times": {"this_property": ["r²SCAN single point with electric field gradients, 2 runs (14 atoms): 12 s (240 k-points) and 19 s (480 k-points) on 16 vCPUs (Intel Xeon).", "r²SCAN single point (14 atoms, 240 k-points): 24 s on 16 vCPUs (Intel Xeon).", "Together these used 15 vCPU-minutes."]}}